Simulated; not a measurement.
{"formula": "SrLa2Si2", "space_group": "P4/mbm", "property": "optical response and colour of a metal", "method": {"name": "r²SCAN", "program": "dft", "known_error": "In our tests on 21 metals, its reflectance near 633 nm missed the measured one by 4 percentage points in the median, but by 19 to 28 in copper, TiN and AuAl₂, and in an earlier test by 38 in VN."}, "notes": ["The spectrum is that of independent particles, without local fields or spin–orbit coupling. The free electrons' damping isn't calculated, but taken as 0.1 eV. The transitions between bands are smeared by 0.1 eV, and their lifetimes, which would smooth peaks and dips, are left out.", "A reflectance is a flat surface's at normal incidence, and the colour is that of its mirror reflection in daylight. They and ε are means over polarisations. The film is free-standing and has that mean ε, and the sunlight is AM1.5G. The sphere is far smaller than the wavelength, and a value for a range is a mean over photon energy. The dip is the lowest clear local minimum from 390 to 750 nm, and its place is only rough.", "r²SCAN misplaces the f levels of La, so the transitions from or to them are unreliable.", "The lowest plasmon is taken as the first energy at which ε₁ rises through zero with an ε₂ under 2, or under 5 if that zero is sharp. The strongest peak of energy loss can lie far higher. Over 8 eV ε₁ often grazes zero, so the plasmon can be many eV wide, and another zero could have counted. Its energy hasn't been tested against measurement."], "structure": {"cell": {"a": 8, "c": 4.555}, "sites": [["Sr", "2a", 0, 0, 0], ["La", "4h", 0.176, 0.676, 0.5], ["Si", "4g", 0.3934, 0.8934, 0]], "relaxed_in": "r²SCAN", "starting_structure": "a guess, made by putting other elements into another crystal's structure, and relaxing or resizing it with learned potentials"}, "values": {"unscreened_plasma_energy_of_free_electrons_eV": 1.9, "polarisation_of_plasmon_and_onset": "none, as they are those of the mean ε", "lowest_plasmon_eV": 12.48, "interband_onset_eV": null, "reflectance_percent": {"450 nm": 48, "550 nm": 46, "633 nm": 52, "650 nm": 52}, "permittivity_at_633_nm": {"ε1": 1.7, "ε2": 19}, "dip_in_reflectance": {"wavelength_nm": 740, "reflectance_percent": 47}, "interband_ε2": {"0.5 eV": 16, "0.75 eV": 15, "1 eV": 12, "1.25 eV": 24, "1.5 eV": 24, "2 eV": 18, "3 eV": 10, "5 eV": 6.9}, "colour_CIELAB": {"L*": 74, "a*": 3, "b*": 0, "C*": 3}, "sunlight_absorbed_by_an_opaque_piece_percent": 52, "daylight_through_a_10_nm_film_percent": 29, "width_of_hyperbolic_range_eV": 0.0, "absorption_of_a_small_sphere_in_water_um2_per_um3": {"400 to 700 nm": 17, "700 to 1350 nm": 4.3}, "mean_interband_ε2_from_800_to_2500_nm": 18}, "ground_state": {"method": "r²SCAN", "program": "dft", "energy_above_hull_meV_per_atom": 18, "magnetic_order": "none"}, "notes_on_the_results": {"notes": ["The free electrons' plasma energy is 1.90 eV (1.9 across c and 2.0 along c). The mean ε₁ first rises through zero at 0.31 eV, but with an ε₂ of 23 that is too damped to count as a plasmon. The lowest zero that is sharp, or has little loss, is the plasmon at 12.48 eV.", "Up to 8 eV, the mean ε₂ of the transitions between bands has local peaks of 16 at 0.6 eV and 26 at 1.4 eV. It is already over 1 at 0.3 eV, the lowest energy that is looked at, so no onset is given. A clear window, in which it stays under 1 just above the plasmon, is looked for only where the plasmon lies under 5 eV.", "At 633 nm, depending on the polarisation, it reflects 49% across c and 56% along c, a contrast of 6 points by the unrounded values.", "The absorption of a small sphere of it in water has no strong, clear peak between 0.5 and 5 eV, but rises to 58 μm² per μm³ by 5 eV. The sphere's plasmon needs ε₁ near −3.5 and a small ε₂.", "From 2.60 eV to 3.78 eV, ε₁ is negative for one polarisation and positive for another, and that is the widest of several such stretches. But to count as hyperbolic it has to be larger in size than ε₂ in both, and no such range is 0.05 eV wide. Within that stretch it comes nearest at 2.80 eV, where ε is −3.3 + 12i across c and 2.8 + 10i along c."]}, "run_times": {"this_property": ["r²SCAN single point with independent-particle optics (10 atoms, 192 k-points, 96-point k-mesh for the optics, 179 bands, k·p interpolation between the k-points): 1.9 min on 4 vCPUs (AMD EPYC)."]}}